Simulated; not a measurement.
{"material": "amorphous SiO₂/largely crystalline HfO₂ with an oxide layer of 50% B and 50% Ba, at 10.9×10¹⁴ cations/cm²", "family": "thinner and thicker dipole layers between amorphous silica and largely crystalline hafnia", "design": {"dopant": "B", "codopant": "Ba", "share": 50, "cations": 12}, "added_cations_1e14_per_cm2": {"B": 5.44, "Ba": 5.44}, "method": "Learned potentials made this structure. NEP89 quenched the two films, and PET-MAD relaxed them, and then, with every mass set to 25 u, melted the middle of the stack at 5000 K, held it at 3200 K for 4.5 ps, cooled it to 1400 K in 9 ps and then to 100 K, and relaxed it. r²SCAN at 500 eV (PAW, Γ point, dipole correction) then relaxed it for up to 12 steps, towards 0.12 eV/Å. Atoms tagged 0 stayed where the potentials put them, and those tagged 2 moved as one body. The undoped stacks' and crystalline oxides' values were calculated beforehand in the DFT code, with the same PAW files. A threshold shift is the vacuum step of a blank, which is the same stack with a layer of HfO₂, less this stack's. The blank's layer has as many cations as this one. What HSE06 adds to the blank is taken from a blank with eight. No cell was tested for whether bonds still join the silica to the hafnia.", "check_against_measurements": "At this dose the method failed its check. With La, Al and Y, mean shifts from the blank were 0.37 V off, where predicting no shift gives 0.29, though the three came out in the measured order. From the stack with no layer, which wasn't the check's zero, they were 0.20 V off. The measured values were interpolated or scaled from other doses, and the other elements and quantities are unchecked at this one. No measured shift was compared for B. No measured shift was compared for Ba.", "limits": "There is no silicon channel, gate metal or fixed charge, and the layer was put at the interface by hand. The potentials have no explicit long-range electrostatics. PET-MAD's energies favour large dipoles more than r²SCAN's do, so it probably exaggerates differences between layers. The slab's free faces can set its gap. The melt's height is fixed by an assumed volume for each oxide, which the added thickness mostly repeats.", "note": "This is one small glass. Its step scatters from glass to glass by 0.6 to 1.2 V, depending on the layer, so only the mean of many is a prediction. A state's shares are as the DFT code divides it among the atoms, and another division would give other shares.", "zero_of_the_shifts": "The blank only adds HfO₂ to HfO₂, which should shift nothing, yet its vacuum step lies 0.41 ± 0.05 V from that of the stack with no layer, for an unknown cause. So the zero of these shifts is unsure by about that much, and those from the blank were mostly more negative than the measured ones.", "threshold_shift_of_all_cells_V": {"mean": -1.171, "standard_error": 0.091, "cells": 126, "mean_from_the_stack_with_no_layer": -0.758}, "r2SCAN": {"vacuum_step_hafnia_less_silica_eV": 0.139, "slab_gap_eV": 3.706, "highest_filled_state_shares": {"O": 0.96, "Si": 0.0, "Hf": 0.04, "B": 0.0, "Ba": 0.0}, "lowest_empty_state_shares": {"O": 0.62, "Si": 0.1, "Hf": 0.08, "B": 0.04, "Ba": 0.16}, "threshold_shift_V": -1.932, "largest_force_left_eV_per_angstrom": 0.077, "dopants": {"B": {"effective_coordination_number": 2.79, "oxygen_bond_angstrom": 1.356, "share_of_its_oxygens_on_Si": 0.18, "share_of_its_oxygens_on_Hf": 0.53}, "Ba": {"effective_coordination_number": 5.33, "oxygen_bond_angstrom": 2.708, "share_of_its_oxygens_on_Si": 0.25, "share_of_its_oxygens_on_Hf": 0.54}}, "Si_O_Si_bridges": 45, "oxygens_on_one_Si": 6, "O_O_bonds": 0}, "structure_from_the_learned_potentials": {"cell_angstrom": [10.5, 10.5, 31.0], "elements": "O O O O O O Si Si Si O O O Si O Si Si Si Si O O O O O Si O O O Si O O Si O O O Si O O O Si O O Si O O O O O Si Si O Si O O O O O Si O O Si O Si O Si Si Si O O Si O O O O Hf Hf O Hf Hf O O Hf O O O Hf O O O O O O O Hf O Hf O O O O O Hf Hf O O O Hf Hf Hf O Hf O Hf O O O Hf O Hf O O O O O Hf O O O O O Hf O O Hf O Hf O O O Hf O O Hf Hf O B Ba O O O O O O O B B B O Ba Ba B O O O Ba O O B Ba O Ba O", "tags": "110011000000110100011000011101011011011011000001000010111000010101010111122221121222212121222121212221222112111121121212212111122212111111112212111111111111111111111111111", "positions_angstrom": [[8.866, 4.279, 11.946], [2.979, 5.534, 10.915], [2.245, 6.961, 6.212], [9.739, 0.756, 5.425], [0.831, 1.04, 11.274], [6.784, 10.209, 10.576], [4.377, 3.445, 6.993], [8.325, 4.834, 6.774], [2.793, 5.748, 7.14], [3.972, 4.904, 6.361], [1.731, 2.239, 9.063], [9.006, 8.667, 5.753], [4.349, 0.746, 11.978], [4.306, 9.8, 12.717], [6.05, 4.673, 9.001], [7.168, 0.616, 11.87], [5.438, 9.182, 6.83], [8.047, 7.608, 6.55], [8.058, 1.578, 7.196], [8.435, 2.118, 15.596], [3.895, 7.956, 10.703], [2.16, 9.079, 7.962], [0.265, 2.458, 7.002], [9.608, 6.411, 8.784], [4.755, 3.789, 8.554], [7.125, 3.895, 10.022], [3.804, 7.291, 13.228], [0.678, 9.95, 11.553], [3.973, 8.956, 6.154], [9.752, 2.821, 9.874], [6.451, 1.424, 7.074], [8.122, 1.839, 11.499], [2.766, 4.316, 13.256], [10.213, 9.863, 7.632], [9.56, 5.796, 11.948], [1.288, 3.578, 11.248], [1.187, 9.284, 5.555], [5.438, 5.909, 9.896], [2.929, 2.729, 13.752], [9.506, 5.06, 7.886], [9.436, 6.163, 10.353], [1.941, 4.845, 11.954], [5.422, 9.258, 8.473], [1.712, 4.614, 7.612], [3.032, 2.526, 6.88], [6.487, 8.022, 6.423], [5.645, 2.652, 6.362], [3.87, 6.507, 9.975], [9.346, 2.083, 6.336], [3.34, 6.514, 8.453], [2.411, 8.58, 6.427], [6.914, 4.845, 7.62], [5.81, 1.324, 12.436], [8.411, 7.38, 8.159], [1.946, 9.123, 12.139], [0.377, 9.36, 10.091], [0.761, 2.366, 10.36], [0.404, 7.352, 8.556], [8.251, 6.157, 5.837], [1.647, 2.975, 7.634], [6.047, 0.08, 6.27], [3.451, 8.468, 12.234], [5.942, 1.275, 8.607], [8.45, 3.239, 10.763], [10.173, 9.781, 6.011], [5.58, 10.489, 9.504], [8.738, 3.546, 5.852], [4.285, 0.428, 10.384], [0.667, 8.96, 8.576], [3.29, 1.851, 12.403], [1.412, 8.344, 19.365], [4.306, 2.623, 14.672], [3.929, 10.223, 19.603], [2.001, 4.445, 24.042], [8.998, 4.438, 24.048], [0.249, 0.303, 23.751], [0.254, 7.028, 25.144], [0.431, 8.703, 21.177], [3.565, 2.727, 19.328], [7.252, 5.554, 23.764], [2.651, 9.238, 17.959], [7.252, 0.304, 23.758], [5.503, 5.884, 25.575], [0.233, 3.025, 23.56], [3.75, 1.775, 25.144], [9.209, 9.908, 21.936], [1.999, 0.635, 25.561], [1.872, 8.621, 16.322], [5.497, 3.073, 25.528], [2.112, 9.64, 21.95], [2.009, 8.328, 25.507], [3.768, 8.277, 23.555], [0.245, 1.776, 25.143], [1.667, 2.172, 14.472], [3.759, 7.03, 25.143], [1.513, 6.916, 21.521], [9.004, 8.325, 25.521], [9.523, 6.968, 20.94], [2.005, 5.888, 25.567], [1.992, 3.075, 25.51], [5.504, 9.69, 24.039], [0.158, 5.175, 21.332], [9.0, 0.63, 25.568], [3.753, 0.304, 23.749], [5.509, 8.326, 25.518], [7.289, 10.331, 20.829], [8.061, 7.282, 19.548], [5.503, 4.439, 24.051], [9.102, 9.422, 14.816], [3.734, 3.496, 21.332], [5.245, 1.907, 21.414], [6.963, 3.28, 21.327], [5.495, 0.63, 25.566], [8.816, 4.334, 21.823], [5.48, 4.423, 21.981], [7.248, 1.776, 25.15], [2.473, 1.774, 21.364], [9.0, 9.689, 24.041], [5.343, 5.934, 17.752], [9.007, 5.883, 25.572], [3.758, 3.026, 23.562], [6.588, 3.757, 19.436], [3.756, 5.552, 23.759], [4.804, 4.071, 18.316], [8.333, 4.582, 15.111], [6.232, 0.257, 19.121], [5.639, 9.785, 21.865], [8.991, 3.073, 25.526], [7.246, 3.023, 23.565], [2.002, 9.694, 24.035], [1.755, 0.486, 17.964], [0.25, 5.551, 23.758], [3.853, 0.289, 21.52], [8.222, 1.62, 21.076], [10.189, 1.458, 21.684], [0.147, 2.954, 20.412], [3.799, 7.5, 18.584], [8.339, 9.17, 19.597], [2.382, 6.489, 19.818], [1.975, 4.387, 21.947], [0.248, 8.276, 23.558], [7.256, 7.03, 25.15], [1.679, 1.914, 19.333], [7.258, 8.274, 23.56], [8.954, 9.743, 13.54], [9.192, 4.075, 18.117], [4.645, 10.026, 17.418], [0.667, 5.784, 12.367], [9.976, 9.763, 12.601], [7.698, 10.224, 13.107], [3.011, 4.418, 17.259], [8.72, 6.69, 12.941], [0.468, 0.353, 20.315], [5.109, 6.94, 18.638], [5.01, 3.616, 15.408], [1.647, 4.193, 17.129], [5.193, 4.832, 14.903], [9.763, 6.935, 15.574], [3.16, 6.407, 15.574], [5.01, 10.362, 18.703], [1.073, 3.06, 17.734], [0.816, 5.368, 19.463], [5.528, 3.138, 16.609], [6.237, 5.806, 12.908], [0.863, 5.073, 16.451], [8.686, 6.545, 17.919], [8.375, 3.343, 15.264], [0.449, 0.598, 15.78], [6.041, 7.387, 19.513], [6.14, 0.647, 15.584], [3.86, 5.134, 19.994]]}, "structure_after_r2SCAN": {"cell_angstrom": [10.5, 10.5, 31.0], "elements": "O O O O O O Si Si Si O O O Si O Si Si Si Si O O O O O Si O O O Si O O Si O O O Si O O O Si O O Si O O O O O Si Si O Si O O O O O Si O O Si O Si O Si Si Si O O Si O O O O Hf Hf O Hf Hf O O Hf O O O Hf O O O O O O O Hf O Hf O O O O O Hf Hf O O O Hf Hf Hf O Hf O Hf O O O Hf O Hf O O O O O Hf O O O O O Hf O O Hf O Hf O O O Hf O O Hf Hf O B Ba O O O O O O O B B B O Ba Ba B O O O Ba O O B Ba O Ba O", "tags": "110011000000110100011000011101011011011011000001000010111000010101010111122221121222212121222121212221222112111121121212212111122212111111112212111111111111111111111111111", "positions_angstrom": [[8.877, 4.294, 11.923], [2.965, 5.532, 10.884], [2.245, 6.961, 6.212], [9.739, 0.756, 5.425], [0.77, 1.046, 11.256], [6.763, 10.218, 10.551], [4.377, 3.445, 6.993], [8.325, 4.834, 6.774], [2.793, 5.748, 7.14], [3.972, 4.904, 6.361], [1.731, 2.239, 9.063], [9.006, 8.667, 5.753], [4.3, 0.764, 11.922], [4.276, 9.825, 12.676], [6.05, 4.673, 9.001], [7.118, 0.65, 11.833], [5.438, 9.182, 6.83], [8.047, 7.608, 6.55], [8.058, 1.578, 7.196], [8.284, 2.168, 15.399], [3.863, 7.968, 10.688], [2.16, 9.079, 7.962], [0.265, 2.458, 7.002], [9.608, 6.411, 8.784], [4.755, 3.789, 8.554], [7.117, 3.893, 10.011], [3.782, 7.32, 13.216], [0.63, 9.957, 11.551], [3.973, 8.956, 6.154], [9.723, 2.814, 9.84], [6.451, 1.424, 7.074], [8.098, 1.864, 11.502], [2.732, 4.3, 13.202], [10.213, 9.863, 7.632], [9.555, 5.814, 11.936], [1.24, 3.611, 11.192], [1.187, 9.284, 5.555], [5.433, 5.914, 9.883], [2.826, 2.699, 13.662], [9.506, 5.06, 7.886], [9.427, 6.167, 10.34], [1.916, 4.855, 11.917], [5.422, 9.258, 8.473], [1.712, 4.614, 7.612], [3.032, 2.526, 6.88], [6.487, 8.022, 6.423], [5.645, 2.652, 6.362], [3.87, 6.513, 9.976], [9.346, 2.083, 6.336], [3.34, 6.514, 8.453], [2.411, 8.58, 6.427], [6.914, 4.845, 7.62], [5.753, 1.374, 12.342], [8.411, 7.38, 8.159], [1.91, 9.144, 12.128], [0.356, 9.359, 10.083], [0.731, 2.369, 10.344], [0.404, 7.352, 8.556], [8.251, 6.157, 5.837], [1.647, 2.975, 7.634], [6.047, 0.08, 6.27], [3.419, 8.488, 12.22], [5.942, 1.275, 8.607], [8.444, 3.251, 10.756], [10.173, 9.781, 6.011], [5.558, 10.492, 9.494], [8.738, 3.546, 5.852], [4.24, 0.417, 10.332], [0.667, 8.96, 8.576], [3.212, 1.85, 12.3], [1.081, 8.286, 19.22], [4.158, 2.498, 14.615], [3.59, 10.13, 19.446], [1.624, 4.43, 23.856], [8.621, 4.424, 23.862], [-0.128, 0.289, 23.564], [-0.123, 7.014, 24.957], [0.065, 8.663, 21.012], [3.232, 2.66, 19.16], [6.875, 5.54, 23.577], [2.306, 9.153, 17.803], [6.875, 0.29, 23.571], [5.126, 5.87, 25.388], [-0.144, 3.011, 23.373], [3.373, 1.761, 24.957], [8.837, 9.895, 21.748], [1.622, 0.621, 25.374], [1.557, 8.525, 16.154], [5.121, 3.058, 25.341], [1.728, 9.621, 21.761], [1.632, 8.314, 25.32], [3.391, 8.263, 23.368], [-0.132, 1.762, 24.956], [1.493, 2.192, 14.282], [3.382, 7.016, 24.956], [1.135, 6.884, 21.385], [8.628, 8.311, 25.334], [9.169, 6.926, 20.753], [1.628, 5.874, 25.38], [1.616, 3.061, 25.323], [5.127, 9.676, 23.852], [-0.198, 5.134, 21.153], [8.624, 0.616, 25.382], [3.376, 0.29, 23.562], [5.132, 8.312, 25.332], [6.929, 10.31, 20.671], [7.698, 7.241, 19.381], [5.127, 4.425, 23.865], [8.957, 9.419, 14.772], [3.383, 3.457, 21.16], [4.881, 1.878, 21.24], [6.618, 3.268, 21.169], [5.118, 0.616, 25.38], [8.446, 4.309, 21.636], [5.111, 4.404, 21.793], [6.871, 1.762, 24.964], [2.099, 1.737, 21.176], [8.623, 9.675, 23.855], [4.97, 5.851, 17.526], [8.63, 5.868, 25.386], [3.381, 3.012, 23.376], [6.268, 3.74, 19.273], [3.379, 5.538, 23.572], [4.5, 3.973, 18.154], [8.124, 4.623, 14.889], [5.88, 0.217, 18.921], [5.271, 9.762, 21.676], [8.614, 3.059, 25.34], [6.869, 3.009, 23.379], [1.625, 9.68, 23.848], [1.455, 0.419, 17.817], [-0.127, 5.537, 23.571], [3.487, 0.25, 21.347], [7.853, 1.598, 20.879], [9.823, 1.437, 21.496], [-0.216, 2.931, 20.215], [3.442, 7.407, 18.384], [7.959, 9.131, 19.429], [2.058, 6.455, 19.715], [1.628, 4.375, 21.749], [-0.129, 8.261, 23.371], [6.879, 7.016, 24.963], [1.333, 1.872, 19.158], [6.881, 8.26, 23.374], [8.861, 9.742, 13.494], [8.902, 4.061, 17.928], [4.304, 9.912, 17.258], [0.662, 5.814, 12.334], [9.921, 9.767, 12.59], [7.625, 10.23, 13.043], [2.791, 4.143, 16.933], [8.715, 6.734, 12.898], [0.089, 0.336, 20.122], [4.746, 6.847, 18.433], [4.884, 3.501, 15.311], [1.406, 4.057, 16.877], [5.079, 4.701, 14.78], [9.714, 7.015, 15.538], [3.022, 6.309, 15.491], [4.659, 10.272, 18.544], [0.756, 2.978, 17.512], [0.516, 5.343, 19.292], [5.406, 3.042, 16.515], [6.248, 5.836, 12.973], [0.669, 5.013, 16.259], [8.382, 6.543, 17.767], [8.202, 3.386, 15.049], [0.242, 0.685, 15.633], [5.683, 7.29, 19.299], [6.003, 0.58, 15.678], [3.524, 5.06, 19.769]]}, "run_times": ["melt and quench of 2 cells with the learned potential PET-MAD, 64 runs (171 atoms): 2,115 to 7,243 s each on 4 vCPUs (AMD EPYC, Intel Xeon).", "r²SCAN relaxation, 126 runs (171 atoms): 145 to 894 s each on 16 vCPUs (AMD EPYC, Intel Xeon).", "HSE06 single point, 4 runs (171 atoms): 556 to 896 s each on 16 vCPUs (AMD EPYC, Intel Xeon)."]}